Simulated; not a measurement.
{"formula": "TlAlVF6", "space_group": "Imma", "property": "relaxed structure and formation energy", "method": {"name": "r²SCAN+U (U = 1 eV on V)", "program": "our DFT code", "known_error": "On oxides and halides with a U in our tests, it missed measured formation enthalpies by 0.03 eV per atom and volumes by 1% on average. Its competing phases and elements may have used any of our builds. Put on one zero, their energies agreed within 0.13 meV per atom in nine of ten, but about one magnetic run in fifty ended in another state."}, "notes": ["A learned potential took the relaxation's first steps, and DFT finished it. No distortion of lower symmetry was looked for, except any that an order of spins or orbitals brings, so the crystal may be unstable against one.", "The values with spin–orbit coupling rest on a further run, with no atom moved and the spins started along c. All the others leave it out. In our tests on six compounds, our DFT code and VASP differed by 0.01 eV per atom on average in the coupling's effect on the formation energy.", "The hull is built from a list of measured and predicted phases of these elements, in the same method. Most of those were relaxed by a learned potential and then loosely by DFT, which in a few left the potential's cell as it was.", "The energies of the metals with a U, and of O₂, F₂ and Cl₂, each have a shift that is fitted to measured formation enthalpies.", "In our tests on fluorides of Cr and Co, the method favoured the metal's higher valence by about 0.2 eV per metal atom, which bears on the energy above the hull.", "A label such as F1 counts that element's sites, in the structure's order.", "The formation energy is relative to hcp Tl, fcc Al, V's fitted energy and F₂'s fitted energy.", "Our list of phases has no other structure of this formula, so none was compared.", "In our tests on five chlorides and bromides, the gap in r²SCAN with a U was up to 1.5 eV too narrow. We have tested no fluoride, whose gap may be several eV too narrow.", "With spin–orbit coupling a gap in r²SCAN+U is usually too narrow, so it needn't be nearer the real one than the gap without.", "r²SCAN+U can choose the wrong magnetic order, or give one to a crystal that really has none."], "values": {"formation_energy_eV_per_atom": -3.192, "energy_above_hull_meV_per_atom": 0, "band_gap_eV": 1.71, "gap_is_direct": true, "least_direct_gap_eV": 1.71, "density_g_per_cm3": 5.13, "volume_Å3_per_atom": 14.24, "magnetic_order": "antiferromagnetic", "kind_of_order_is_decided_in_this_method": true, "net_moment_μB_per_formula_unit": 0.0, "formation_energy_with_spin_orbit_eV_per_atom": -3.169, "band_gap_with_spin_orbit_eV": 1.35, "dimensions_of_bonding": 3, "is_polar": false, "nearest_neighbours_Å": {"Al–F": 1.79, "V–F": 2.07, "Tl–F": 2.68}, "neighbours": {"Tl": "5 F (1 at 2.68 and 4 at 3.05 Å) [TlF₅ square pyramid; 7 more F at 3.49 to 3.56 Å]", "Al": "6 F (4 at 1.79 and 2 at 1.81 Å) [AlF₆ octahedron]", "V": "6 F (2 at 2.07 and 4 at 2.08 Å) [VF₆ octahedron, angles 82 to 98°]", "F1": "2 Al at 1.81 Å (158° apart)", "F2": "2 V at 2.07 Å (120° apart) and 1 Tl at 2.68 Å", "F3": "1 Al at 1.79 Å, 1 V at 2.08 Å (Al–F–V 134°) and 1 Tl at 3.05 Å"}, "shortest_distances_of_other_pairs_Å": {"Al–Al": 3.55, "Al–V": 3.56, "V–V": 3.59}, "lowest_mixture_of_other_formulas": [{"formula": "TlAlF4", "space_group": "C2/c", "share_of_atoms": 0.667, "formation_energy_eV_per_atom": -3.277, "structure_is_from": "the Materials Project"}, {"formula": "VF2", "space_group": "P4_2/mnm", "share_of_atoms": 0.333, "formation_energy_eV_per_atom": -2.998, "structure_is_from": "the Materials Project"}], "energy_above_that_mixture_meV_per_atom": -8}, "structure": {"cell": {"a": 7.106, "b": 7.177, "c": 10.053}, "sites": [["Tl", "4e", 0, 0.25, 0.6315], ["Al", "4c", 0.25, 0.25, 0.25], ["V", "4a", 0, 0, 0], ["F", "4e", 0, 0.25, 0.2847], ["F", "4e", 0, 0.25, 0.8976], ["F", "16j", 0.2206, 0.0726, 0.1263]], "relaxed_in": "r²SCAN+U (U = 1 eV on V)", "before_relaxation": {"source": "a calculated one from the Alexandria database", "space_group": "Imma", "cell": {"a": 7.208, "b": 7.375, "c": 10.235}, "sites": [["Tl", "4e", 0, 0.25, 0.6337], ["Al", "4c", 0.25, 0.25, 0.25], ["V", "4a", 0, 0, 0], ["F", "4e", 0, 0.25, 0.2845], ["F", "4e", 0, 0.25, 0.9001], ["F", "16j", 0.2204, 0.0751, 0.1269]]}}, "notes_on_the_results": {"notes": ["Through its 5 F, Tl shares corners with 4 Al and 6 V. Through its 6 F, Al shares corners with 4 Tl, 2 Al (Al–F–Al 158°) and 4 V. Through its 6 F, V shares corners with 6 Tl, 4 Al and 2 V (V–F–V 120°).", "Occupations of the d shells' natural orbitals, out of 1 for each spin, with U = 1 eV on V: V, majority 1.00 × 2, 0.98, 0.11, 0.10 and minority 0.10, 0.09, 0.03 × 3.", "The band gap is direct, at a point near k = (0.67, 0, 0). The valence bands are as high at the zone-boundary point k = (0, 0, 1), to within 0.01 eV. Here k is in the reciprocal axes of the conventional cell."]}, "run_times": {"relaxation_and_ground_state": ["The learned potential PET-OMat, first guess at the structure, which DFT may not use (18 atoms): 8 s on 4 vCPUs (AMD EPYC).", "Our DFT code, r²SCAN+U single point, 6 runs (18 atoms): from 11 s (48 k-points, light settings) to 21 s (48 k-points, spin-polarised, light settings) on 4 vCPUs, summing to 98 s.", "Our DFT code, r²SCAN+U single point, 7 runs (spin-polarised, light settings): from 10 s (36 atoms, 24 k-points) to 49 s (72 atoms, 12 k-points) on 16 vCPUs, summing to 2.2 min.", "Our DFT code, r²SCAN+U relaxation, 3 runs (18 atoms, spin-polarised): from 12 s (48 k-points, 8 steps) to 34 s (144 k-points, 5 steps) on 16 vCPUs, summing to 58 s.", "Our DFT code, r²SCAN+U single point with band energies, 3 runs (18 atoms, 144 k-points, spin-polarised): from 30 s (bands at 62 k-points) to 34 s (bands at 78 k-points) on 16 vCPUs, summing to 94 s.", "Our DFT code, r²SCAN+U single point with band energies (18 atoms, 3×3×3 k-mesh, bands at 13 k-points, spin-polarised): 27 s on 4 vCPUs (Intel Xeon).", "Our DFT code, r²SCAN+U+SOC single point with band energies, 2 runs (18 atoms, 3×3×3 k-mesh): 21 s (with a search for the band edges over many further k-points) and 32 s (bands at 13 k-points) on 16 vCPUs (Intel Xeon).", "Together these used 98 vCPU-minutes."]}}